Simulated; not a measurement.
{"material": "amorphous Ta₈₇La₇Hf₆ oxide", "family": "optical oxide films and glasses", "design": {"base": "Ta", "second": "Hf", "second_percent": 6, "third": "La", "third_percent": 7, "fourth": null, "fourth_percent": 0}, "nominal_atomic_percent": {"Hf": 1.76, "La": 2.06, "O": 70.59, "Ta": 25.59}, "method": "One cell of this glass, which learned potentials quenched from the melt and DFT then relaxed. One cell's values scatter about the glass's. Springs kept the hot anions from pairing. So fast a quench leaves more disorder than a real glass has, and the composition may really crystallise or unmix. VASP then calculated the cells in r²SCAN+rVV10 at one k-point, without spin. A learned potential proposes how the ions follow a strain or a field, and directions in which it slides are pinned. That can leave one cell's modulus a fifth too high. The moduli are Voigt's averages, an upper bound. Neighbours are counted within 1.32 times the cation's usual distance to its three nearest anions, and their means are over the cations. The mean bond length averages each kind of bond's median. The formation energy is from the elements' crystals and molecules, with no correction. The electrons' responses are plain r²SCAN's. The spectrum is of independent electrons on a finer mesh, with the empty bands raised by HSE06's shift. Tauc's line is fitted where α is 30,000 to 200,000 per cm, and no gap is given where it ends well below the cells' lowest transitions. The index is at 633 nm, from ε∞ in a finite field, with that spectrum's dispersion.", "check_against_measurements": {"summary": "Against measurements on dense films and bulk glasses of oxides and oxynitrides, this method's mean error, and its root-mean-square error in a change, were: density 1% low and 5% (45 cases); Young's modulus 18% low and 21% (29 cases); index 1% high and 3% (34 cases); dielectric constant κ 3% low and 37% (76 cases); Tauc gap 13% low and 23% (31 cases, and 1 with no value). Over amorphous materials of all sorts, they were 1% high and 2% for 50 bond lengths, and 1% high and 13% for 53 coordination numbers. No formation energy or thermal conductivity was compared.", "properties": {"density": {"bar": "met", "least_change_taken_as_resolved": "12%"}, "Young's modulus": {"bar": "missed, with an error in a change of 21% (23% among films), against a bar of 11% and 64% for predicting no change", "least_change_taken_as_resolved": "26%"}, "refractive index": {"bar": "missed, with an error in a change of 4.1% among films, against a bar of 3.5% and 19% for predicting no change", "least_change_taken_as_resolved": "7%"}, "dielectric constant κ": {"bar": "missed, with an error in a change of 37% (45% among films), against a bar of 15% and 90% for predicting no change", "least_change_taken_as_resolved": "57%"}, "Tauc gap": {"bar": "missed, with an error in a change of 23%, against a bar of 9% and 39% for predicting no change", "least_change_taken_as_resolved": "26%"}, "mean bond length": {"bar": "missed, with an error in a change of 2.7% among films, against a bar of 2% and 22% for predicting no change", "least_change_taken_as_resolved": "4%"}, "mean coordination number": {"bar": "missed, with an error in a change of 13% (15% among films), against a bar of 10% and 69% for predicting no change", "least_change_taken_as_resolved": "17%"}}}, "atoms_in_the_cell": {"Hf": 2, "La": 2, "O": 72, "Ta": 26}, "density_g_per_cm3": 7.733, "youngs_modulus_gpa": 89.939, "mean_coordination": 5.8, "mean_bond_length_angstrom": 2.013, "formation_energy_ev_per_atom": -3.123, "bulk_modulus_gpa": 55.884, "shear_modulus_gpa": 36.508, "failures": [], "structure_from_the_learned_potential": {"cubic_cell_side_angstrom": 11.271, "positions_angstrom": {"Hf": [[9.35, 2.578, 6.937], [1.539, 5.355, 5.803]], "La": [[6.16, 4.286, 7.959], [3.58, 0.731, 10.232]], "O": [[7.614, 2.257, 8.187], [9.798, 6.934, 9.134], [5.016, 7.495, 3.699], [5.215, 2.14, 3.818], [10.837, 9.64, 9.686], [2.91, 6.063, 4.436], [0.211, 6.898, 6.089], [9.53, 4.63, 7.442], [9.691, 5.718, 3.335], [7.307, 7.321, 2.472], [11.177, 2.687, 7.841], [9.271, 6.357, 0.439], [0.728, 4.809, 3.951], [6.628, 5.169, 1.046], [1.605, 4.452, 1.145], [8.283, 3.488, 3.322], [5.098, 3.507, 5.909], [7.454, 1.4, 4.938], [11.001, 2.974, 2.122], [5.066, 1.258, 8.529], [2.232, 3.515, 6.182], [3.941, 5.881, 1.867], [1.817, 10.967, 9.387], [0.772, 5.429, 7.88], [8.605, 2.961, 0.168], [1.879, 2.421, 10.019], [5.685, 6.745, 6.352], [2.782, 4.682, 9.067], [11.254, 4.031, 10.421], [1.655, 7.252, 10.214], [7.606, 4.647, 9.996], [0.698, 8.624, 4.402], [5.527, 9.102, 0.78], [6.969, 10.671, 2.864], [5.094, 3.13, 1.311], [10.667, 9.365, 6.996], [6.911, 7.632, 10.595], [6.041, 10.628, 10.129], [7.3, 6.419, 8.286], [11.19, 10.681, 2.706], [1.293, 9.439, 0.647], [5.746, 8.812, 8.216], [9.178, 1.078, 2.148], [9.63, 0.589, 7.236], [5.074, 10.636, 4.648], [8.625, 0.289, 9.67], [5.998, 4.867, 3.764], [4.367, 6.98, 9.479], [2.371, 1.834, 1.132], [8.793, 7.225, 6.395], [6.949, 8.931, 5.45], [8.357, 10.455, 0.805], [4.659, 0.428, 1.445], [1.592, 10.673, 5.933], [3.273, 8.841, 5.65], [3.539, 9.389, 10.23], [9.968, 8.601, 2.278], [1.391, 7.147, 2.269], [6.853, 1.339, 0.334], [3.648, 1.024, 6.15], [5.501, 3.321, 10.009], [7.669, 3.771, 6.057], [8.238, 9.246, 8.164], [3.059, 6.353, 6.829], [3.127, 3.597, 3.374], [2.644, 9.909, 3.19], [8.885, 10.444, 4.46], [10.267, 2.917, 5.135], [10.843, 1.342, 11.255], [6.784, 11.125, 6.875], [1.783, 8.35, 8.005], [2.883, 1.149, 3.81]], "Ta": [[6.821, 3.159, 4.528], [3.584, 2.628, 5.207], [10.19, 3.824, 3.537], [1.088, 9.129, 2.574], [6.313, 10.752, 1.057], [6.959, 10.785, 4.916], [8.958, 1.135, 0.198], [9.075, 6.983, 2.148], [8.165, 6.4, 10.054], [1.441, 9.271, 10.038], [0.808, 2.754, 0.463], [6.659, 3.434, 0.125], [5.722, 6.093, 2.468], [4.184, 7.242, 5.333], [2.672, 6.54, 8.824], [7.098, 7.986, 7.067], [0.99, 3.717, 8.914], [9.688, 10.36, 8.364], [10.11, 6.338, 7.385], [9.306, 10.559, 2.662], [5.27, 8.681, 10.059], [3.213, 10.839, 4.874], [3.932, 2.087, 2.281], [2.188, 5.472, 2.562], [1.017, 8.914, 6.26], [6.739, 0.588, 8.556]]}}, "structure_relaxed_by_dft": {"cubic_cell_side_angstrom": 11.17, "positions_angstrom": {"Hf": [[9.099, 2.269, 6.649], [1.309, 5.296, 5.751]], "La": [[6.042, 4.326, 7.938], [3.384, 0.59, 10.185]], "O": [[7.481, 2.255, 8.126], [9.934, 6.61, 8.698], [4.942, 7.489, 3.753], [5.252, 2.156, 3.852], [10.596, 9.303, 9.782], [2.776, 6.085, 4.423], [0.205, 7.035, 6.18], [10.26, 4.762, 5.764], [9.606, 5.628, 3.178], [7.306, 7.4, 2.474], [10.641, 2.836, 7.798], [9.339, 6.495, 0.3], [0.784, 4.707, 3.817], [6.686, 5.218, 1.09], [1.647, 4.434, 1.095], [8.206, 3.471, 3.378], [5.054, 3.594, 5.898], [7.453, 1.492, 5.18], [10.88, 3.004, 2.108], [4.929, 1.309, 8.628], [2.123, 3.495, 6.138], [3.961, 5.929, 1.825], [1.649, 10.709, 9.237], [0.783, 5.307, 7.819], [8.588, 2.949, 0.192], [1.694, 2.257, 9.856], [5.583, 6.573, 6.375], [2.723, 4.487, 9.05], [11.122, 4.018, 10.347], [1.602, 7.057, 10.231], [7.694, 4.672, 9.866], [0.773, 8.609, 4.472], [5.574, 8.859, 0.779], [6.907, 10.652, 2.896], [5.192, 3.108, 1.387], [10.634, 9.386, 7.059], [6.947, 7.486, 10.179], [5.941, 10.459, 10.093], [7.687, 6.19, 7.809], [11.086, 10.678, 2.809], [1.287, 9.415, 0.709], [5.627, 8.683, 8.104], [9.05, 1.087, 2.203], [9.371, 0.423, 7.215], [5.007, 10.659, 4.591], [8.501, 0.226, 9.648], [5.988, 4.946, 3.777], [4.321, 6.789, 9.399], [2.429, 1.892, 1.088], [8.645, 7.384, 5.846], [6.665, 8.91, 5.433], [8.312, 10.3, 0.87], [4.619, 0.382, 1.467], [1.582, 10.708, 5.977], [3.263, 8.837, 5.722], [3.466, 9.206, 10.198], [9.973, 8.551, 2.377], [1.345, 7.125, 2.268], [6.804, 1.29, 0.302], [3.651, 1.1, 6.138], [5.507, 3.451, 9.986], [7.702, 3.884, 6.105], [8.183, 8.944, 8.123], [2.96, 6.246, 6.798], [3.189, 3.646, 3.33], [2.639, 9.886, 3.184], [8.749, 10.326, 4.553], [10.163, 2.344, 4.898], [10.768, 1.262, 0.059], [6.603, 11.007, 6.938], [1.785, 8.215, 8.052], [2.853, 1.241, 3.808]], "Ta": [[6.758, 3.266, 4.569], [3.54, 2.69, 5.186], [10.161, 3.73, 3.672], [1.041, 9.091, 2.625], [6.26, 10.603, 1.055], [6.863, 10.778, 4.958], [8.89, 1.103, 0.263], [9.052, 6.953, 2.077], [8.382, 6.365, 9.8], [1.346, 9.044, 10.019], [0.781, 2.769, 0.479], [6.692, 3.497, 0.18], [5.722, 6.196, 2.474], [4.066, 7.176, 5.369], [2.563, 6.335, 8.787], [6.954, 7.878, 6.947], [0.856, 3.623, 8.78], [9.536, 10.141, 8.435], [9.748, 6.274, 6.798], [9.205, 10.466, 2.745], [5.203, 8.487, 9.971], [3.154, 10.797, 4.861], [3.954, 2.084, 2.284], [2.207, 5.471, 2.52], [1.083, 8.915, 6.342], [6.61, 0.63, 8.597]]}}, "run_times": ["melt and quench on the learned potential PET-MAD-S 1.6 (with VASP's single points, to correct its pressure), 6 runs (99 to 102 atoms): 7,665 to 12,582 s each on 4 vCPUs (AMD EPYC).", "r²SCAN+rVV10 relaxation in VASP, 6 runs (99 to 102 atoms): 1,009 to 4,474 s each on 16 vCPUs (AMD EPYC, Intel Xeon).", "r²SCAN response to a field in VASP, 4 runs (99 to 102 atoms): 2,483 to 4,893 s each on 16 vCPUs (AMD EPYC).", "r²SCAN+rVV10 force constants in VASP, 4 runs (99 to 102 atoms): 597 to 1,165 s each on 16 vCPUs (AMD EPYC).", "r²SCAN+rVV10 elastic constants in VASP, 6 runs (99 to 102 atoms): 964 to 1,824 s each on 16 vCPUs (AMD EPYC, Intel Xeon).", "HSE06 levels in VASP, 4 runs (99 to 102 atoms): 423 to 614 s each on 16 vCPUs (AMD EPYC).", "r²SCAN optical spectrum in VASP, 4 runs (99 to 102 atoms): 723 to 1,559 s each on 16 vCPUs (AMD EPYC)."]}